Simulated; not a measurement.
{"material": "amorphous Ge₃₈Sb₈Te₅₄", "family": "selector and phase-change alloys", "design": {"base": "Te", "second": "Ge", "second_percent": 38, "third": "Sb", "third_percent": 8, "fourth": null, "fourth_percent": 0}, "nominal_atomic_percent": {"Ge": 38.0, "Sb": 8.0, "Te": 54.0}, "method": "One cell of this glass, which learned potentials quenched from the melt and DFT then relaxed. One cell's values scatter about the glass's. The melts were cooled under a load, which was chosen to bring six trial glasses near their measured densities. So fast a quench leaves more disorder than a real glass has, and the composition may really crystallise or unmix. VASP then calculated the cells in r²SCAN+rVV10 at one k-point, without spin. A cell counts as relaxed if no force is over 0.15 eV/Å. A learned potential proposes how the ions follow a strain or a field, and directions in which it slides are pinned. That can leave one cell's modulus a fifth too high. The moduli are Voigt's averages, an upper bound. Neighbours are counted within 0.4 Å of the sum of their covalent radii but not across four-membered rings, and their means are over the atoms. The mean bond length averages each kind of bond's median. The formation energy is from the elements' crystals and molecules, whose runs had their own cutoff and k-meshes, with no correction. The electrons' responses are plain r²SCAN's. The spectrum is of independent electrons on a finer mesh, with the empty bands raised by HSE06's shift. Tauc's line is fitted where α is 100,000 to 400,000 per cm. The index is at 1550 nm, from that spectrum alone. The index leaves out the defects' absorption, below the Tauc gap or under 0.25 eV in r²SCAN. A nearly gapless cell's index can be a fifth from the others'.", "check_against_measurements": {"summary": "Against measurements on chalcogenide films and glasses, this method's mean error, and its root-mean-square error in a change, were: density 3% low and 4% (32 cases, and 1 with no value); Young's modulus 14% low and 20% (32 cases); index 7% high and 11% (18 cases); dielectric constant κ 4% high and 24% (8 cases, and 2 with no value); Tauc gap 22% low and 29% (27 cases). Over amorphous materials of all sorts, they were 1% high and 2% for 50 bond lengths, and 1% high and 13% for 53 coordination numbers. Between like materials the Tauc gap did no better than predicting no change. There were too few cases to judge dielectric constant κ. No formation energy or thermal conductivity was compared.", "properties": {"density": {"bar": "met", "least_change_taken_as_resolved": "10%"}, "Young's modulus": {"bar": "missed, with an error in a change of 20%, against a bar of 13% and 44% for predicting no change", "least_change_taken_as_resolved": "22%"}, "refractive index": {"bar": "missed, with an error in a change of 11%, against a bar of 3.5% and 22% for predicting no change", "least_change_taken_as_resolved": "13%"}, "mean bond length": {"bar": "missed, with an error in a change of 2.7% among films, against a bar of 2% and 22% for predicting no change", "least_change_taken_as_resolved": "4%"}, "mean coordination number": {"bar": "missed, with an error in a change of 13% (15% among films), against a bar of 10% and 69% for predicting no change", "least_change_taken_as_resolved": "17%"}}, "failed": {"Tauc gap, between like materials": "an error in a change of 29%, against a bar of 9% and 24% for predicting no change"}}, "atoms_in_the_cell": {"Ge": 38, "Sb": 8, "Te": 54}, "density_g_per_cm3": 5.663, "youngs_modulus_gpa": 26.3, "mean_coordination": 2.84, "mean_bond_length_angstrom": 2.777, "formation_energy_ev_per_atom": 0.057, "refractive_index": 5.005, "tauc_gap_ev": 0.288, "bulk_modulus_gpa": 20.394, "shear_modulus_gpa": 10.233, "hse06_gap_between_levels_at_gamma_ev": 0.326, "failures": ["It gave no response to a field. Its gap in r²SCAN is under 0.25 eV, which is too narrow for a finite field."], "structure_from_the_learned_potential": {"cubic_cell_side_angstrom": 14.449, "positions_angstrom": {"Ge": [[13.276, 10.497, 2.701], [8.323, 3.793, 13.803], [2.223, 13.646, 2.795], [0.153, 2.879, 0.736], [6.148, 11.831, 3.035], [2.003, 8.516, 2.669], [5.313, 8.451, 9.149], [0.838, 10.13, 5.657], [6.22, 7.178, 13.103], [10.922, 3.517, 13.719], [5.58, 11.697, 6.524], [0.322, 13.727, 12.672], [4.861, 3.916, 5.145], [9.997, 7.161, 12.395], [9.39, 10.323, 5.196], [8.979, 12.762, 8.136], [7.282, 1.086, 5.916], [12.198, 11.583, 13.745], [0.46, 2.021, 8.888], [6.838, 7.865, 4.803], [4.436, 2.241, 12.038], [3.123, 4.395, 3.348], [1.316, 11.12, 0.134], [1.433, 13.364, 6.975], [7.695, 13.147, 12.269], [12.194, 2.948, 1.357], [9.667, 9.068, 8.834], [3.327, 9.015, 13.555], [6.632, 10.166, 10.781], [4.509, 12.871, 14.021], [10.733, 14.433, 11.591], [3.359, 5.04, 0.929], [8.341, 12.071, 14.437], [12.795, 8.139, 7.73], [1.215, 1.507, 13.341], [3.077, 5.116, 8.954], [2.815, 8.505, 6.451], [4.173, 1.631, 7.858]], "Sb": [[13.681, 5.968, 11.052], [8.151, 2.072, 9.469], [1.477, 9.014, 10.214], [9.18, 4.653, 3.193], [9.431, 6.536, 7.6], [10.045, 8.854, 1.776], [13.466, 2.763, 4.806], [12.266, 3.84, 9.559]], "Te": [[0.908, 5.293, 0.068], [12.88, 12.62, 11.213], [6.088, 10.013, 13.412], [7.666, 7.489, 10.754], [14.231, 13.219, 0.779], [10.593, 13.667, 14.39], [9.657, 4.597, 10.341], [8.449, 6.422, 0.245], [1.544, 6.295, 4.186], [0.013, 11.221, 7.981], [2.381, 0.056, 9.282], [9.538, 2.724, 5.332], [1.929, 3.196, 11.504], [5.348, 13.105, 11.145], [8.513, 2.412, 1.624], [12.214, 5.84, 13.6], [13.338, 8.656, 4.68], [3.383, 10.323, 8.55], [12.447, 2.08, 12.122], [12.034, 5.565, 7.089], [6.259, 5.424, 3.402], [12.097, 8.263, 10.47], [7.707, 12.721, 5.058], [3.354, 7.225, 11.549], [0.801, 7.008, 8.324], [12.233, 4.992, 2.949], [2.145, 11.845, 12.206], [3.425, 0.879, 0.196], [10.706, 11.405, 3.022], [7.289, 9.361, 2.421], [3.445, 11.371, 1.682], [6.338, 14.12, 8.607], [9.702, 7.499, 4.892], [5.277, 3.521, 9.639], [10.481, 0.58, 8.616], [7.213, 9.572, 7.453], [9.157, 11.628, 10.652], [4.691, 6.497, 7.258], [6.642, 13.79, 1.19], [10.036, 9.697, 13.503], [11.045, 10.934, 7.236], [3.663, 14.159, 5.232], [5.53, 1.56, 3.904], [4.474, 9.779, 4.726], [8.133, 1.276, 12.284], [0.41, 8.686, 0.252], [7.433, 3.736, 6.951], [1.331, 2.314, 3.072], [1.959, 3.437, 7.103], [12.016, 1.004, 3.121], [4.172, 7.525, 1.248], [13.715, 0.508, 6.815], [0.191, 12.346, 4.23], [5.241, 4.271, 13.712]]}}, "structure_relaxed_by_dft": {"cubic_cell_side_angstrom": 14.605, "positions_angstrom": {"Ge": [[13.449, 10.886, 2.619], [8.537, 3.866, 13.907], [2.112, 13.809, 3.042], [0.136, 2.811, 0.702], [6.124, 12.009, 3.105], [1.612, 8.571, 2.786], [5.499, 8.447, 9.176], [1.169, 10.618, 5.473], [6.205, 7.069, 13.428], [11.117, 3.651, 13.827], [5.575, 11.659, 6.613], [0.394, 13.836, 12.649], [4.922, 3.914, 5.136], [10.01, 7.298, 12.647], [9.605, 10.391, 5.445], [9.045, 12.805, 8.327], [7.103, 1.025, 5.92], [12.404, 11.807, 13.596], [0.483, 2.158, 9.019], [7.021, 8.073, 4.799], [4.556, 2.174, 12.367], [3.17, 4.458, 3.31], [1.328, 11.15, 0.097], [1.35, 13.676, 7.322], [7.851, 13.303, 12.462], [12.318, 3.034, 1.353], [9.75, 8.976, 9.047], [3.529, 9.126, 13.494], [6.687, 10.368, 10.891], [4.542, 12.943, 14.27], [10.91, 0.15, 11.712], [3.387, 5.101, 0.894], [8.467, 12.205, 0.065], [13.088, 8.427, 7.795], [1.223, 1.455, 13.427], [3.15, 5.184, 8.987], [2.88, 8.493, 6.486], [4.212, 1.647, 7.989]], "Sb": [[13.848, 6.126, 11.143], [8.113, 2.044, 9.503], [1.564, 8.82, 10.358], [9.108, 4.696, 3.226], [9.433, 6.515, 7.746], [10.16, 8.957, 1.934], [13.643, 3.031, 4.702], [12.465, 4.053, 9.531]], "Te": [[0.93, 5.224, 0.049], [13.072, 13.078, 11.05], [6.22, 9.922, 13.542], [7.661, 7.617, 10.78], [14.323, 13.253, 0.579], [10.743, 13.782, 14.537], [9.805, 4.622, 10.311], [8.527, 6.469, 0.281], [1.533, 6.272, 4.216], [0.312, 11.268, 7.988], [2.368, 0.15, 9.537], [9.42, 2.783, 5.428], [2.105, 3.161, 11.669], [5.435, 13.147, 11.41], [8.664, 2.476, 1.581], [12.286, 6.086, 13.648], [13.901, 8.912, 4.466], [3.421, 10.296, 8.684], [12.619, 2.242, 12.164], [12.12, 5.822, 7.17], [6.285, 5.637, 3.458], [12.288, 8.464, 10.477], [7.628, 12.899, 5.124], [3.518, 7.171, 11.566], [0.831, 6.888, 8.405], [12.436, 5.085, 2.954], [2.123, 11.817, 12.309], [3.375, 0.733, 0.168], [10.833, 11.496, 3.135], [7.397, 9.588, 2.436], [3.368, 11.435, 1.752], [6.391, 14.128, 8.836], [9.976, 7.676, 4.976], [5.287, 3.486, 9.798], [10.503, 0.461, 8.817], [7.362, 9.693, 7.521], [9.23, 11.666, 10.829], [4.77, 6.597, 7.254], [6.64, 13.919, 1.22], [10.218, 9.792, 13.809], [11.311, 10.923, 7.471], [3.297, 14.04, 5.566], [5.498, 1.602, 3.905], [4.63, 9.78, 4.744], [8.179, 1.329, 12.383], [0.224, 8.798, 0.283], [7.335, 3.846, 7.028], [1.36, 2.312, 3.061], [2.069, 3.444, 7.175], [12.129, 1.165, 3.207], [4.265, 7.586, 1.036], [13.85, 0.592, 7.045], [14.497, 12.773, 4.305], [5.384, 4.011, 14.206]]}}, "run_times": ["melt and quench on a learned NEP in LAMMPS, and an anneal on PET-MAD-S 1.6, 6 runs (100 atoms): 906 to 1,133 s each on 4 vCPUs (AMD EPYC).", "r²SCAN+rVV10 relaxation in VASP, 5 runs (100 atoms): 806 to 3,347 s each on 16 vCPUs (AMD EPYC).", "r²SCAN response to a field in VASP, with no result, 3 runs: 60 to 74 s each on 16 vCPUs (AMD EPYC, Intel Xeon).", "r²SCAN+rVV10 elastic constants in VASP, 5 runs (100 atoms): 778 to 1,852 s each on 16 vCPUs (AMD EPYC, Intel Xeon).", "HSE06 levels in VASP, 4 runs (100 atoms): 183 to 282 s each on 16 vCPUs (AMD EPYC, Intel Xeon).", "r²SCAN optical spectrum in VASP, 4 runs (100 atoms): 455 to 689 s each on 16 vCPUs (AMD EPYC, Intel Xeon).", "r²SCAN response to a field in VASP (100 atoms): 2,749 s on 16 vCPUs (AMD EPYC).", "r²SCAN+rVV10 force constants in VASP (100 atoms): 893 s on 16 vCPUs (AMD EPYC)."]}